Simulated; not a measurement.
{"film": "hydrogenated amorphous silicon carbonitride (SiCN:H) with 21% H", "gas": "Cl₂", "method": "Plane-wave PAW DFT in VASP 6.6.1, at Γ, in fixed periodic cells with one neutral molecule or atom of the gas. The learned potential PET-MAD-S 1.6, with D3, proposed the sites and paths, and chose the optimiser's steps. Any structure here was then relaxed on r²SCAN+rVV10's own forces, with a cutoff of 400 eV and VASP's standard PAW datasets for most non-metals. Those settings also gave the vibrations, and leave multiple bonds such as N₂'s about 1% too long. Energies are single points at those structures, with more accurate datasets and a cutoff of 600 eV, in r²SCAN+rVV10, rev-vdW-DF2, PBE0-D3(BJ) and r²SCAN. The last lacks long-range dispersion, and any of them may prefer another site or path than the first's. Spin is assumed to be absent. Energies have no zero-point or thermal term, unless they say so.", "cells": "The film is modelled by 5 periodic cells, with no surface, which were chosen from 12 for a low energy and a wide gap. Each was built from chosen groups, with no dangling bond, by Wooten, Winer and Weaire's bond switching on our own rough springs, at a chosen 2.35 g/cm³, so its chemistry is assumed, and a deposited film has more defects. The learned potential PET-MAD-S 1.6 then relaxed each, with or without a brief anneal, and kept whichever of 60 or more local disturbances lowered it, and r²SCAN+rVV10 relaxed it to zero stress. Relaxing them broke a few bonds in four of the five, so their gaps may be those of defects. This case tried 5 of them, with their atoms relaxed again in VASP.", "check_against_measurements": "This case has no verdict of its own. r²SCAN+rVV10's medians, with zero-point energy, were compared with measurements by marks that were set beforehand. Plain, melt-quenched amorphous SiO₂ passes, against silica glass. For He, Ne, H₂, O₂, Ar and N₂ the barriers to diffusion are off by 0.11 eV (14%) on average, and the permeabilities, at 200 to 1,000 °C, by a factor of 5. With Kr too, the permeabilities' activation energies are off by 0.16 eV (19%). Ar's barriers are too high, and O₂'s and N₂'s too low. SiO₂ of ordinary density that was built by bond switching is too open: its permeabilities are about 30 times too high, and their activation energies just miss their mark of 25%. A looser set of four barriers to diffusion, whose real films may differ from these cells, is off by 44%, and misses its mark of 35%. He's in amorphous ZrSiO₄ is within 1%, and water's is too low by under 10% in SiO₂ and by about a quarter in porous SiCOH, but H₂'s in hydrogenated carbon is six times too high. Against membranes that probably have pores or defects, with no mark, the activation energies of He and H₂ in SiC:H are six to eight times too high, and in the most methylated SiCOH, He's is about 20% too high and CO₂'s a third of the measured one. So a deposited film may pass a gas far more easily than these cells do.", "known_errors": "These are of the barrier to permeation in r²SCAN+rVV10, with percentages of the values' mean size. A case's cells scatter by 0.42 eV (37%) on average, as a standard deviation, so a median of five is itself rough. In cells of 22 films, nearly all of light elements, eight k-points or single points in a second code (our DFT code) each moved it by under 0.01 eV (under 1%) on average. Relaxing at the final settings moved it by 0.02 eV (1%), mostly through one cell that fell by a fifth. In the learned potential, eight copies of the cell with one molecule lowered it by 0.04 eV (3%) on average, and by up to 0.12 eV, in the 20 that converged. A harder search from another seed gave the same value, to 0.03 eV, in 24 of 28 cells, a lower one in two, a higher one in one, and no path in one. ", "film_alone": {"atoms_in_a_cell": {"Si": 46, "N": 32, "C": 26, "H": 28}, "density_g_per_cm3": 2.45, "median_gap_at_Γ_eV": {"r²SCAN+rVV10": 1.91, "rev-vdW-DF2": 1.65, "PBE0-D3(BJ)": 3.42, "r²SCAN": 1.92}}, "definitions": "A cell's path is the lowest that was found on which the gas can go on without end, in any one direction, through the periodic film. A window is a narrow place between two voids, and a top is a maximum of the energy along a path. The barrier to permeation is the highest top's energy minus the free gas's, and is negative where the whole path lies below that. The barrier to diffusion is that top's energy minus the cell's lowest site's, for a gas that has come to equilibrium among the sites. The gas has to stay whole, with no new covalent bond, though it may bind to a metal's ion, and H₂O, NH₃, HF and H₂ to any cation. Nothing here includes pinholes, cracks, grain boundaries, pores wider than a cell or transport after a reaction, any of which can carry far more in a real film.", "cells_with_a_value": 0, "doubts": ["Some of these results are doubtful; see the notes after them."], "notes_on_the_results": {"doubts": ["The gas broke up or bonded to the film in 381 of the learned potential's 484 relaxations to a site, and in r²SCAN+rVV10's runs at 3 of 9 sites and tops. Those runs are left out. Many starts force it into tight places, so that share isn't a likelihood. Such a reaction could hold it more tightly, or carry it through in another form. A path also has to go round any hop in which it reacts, which can make the barrier far higher.", "There is no value in cells 1, 2, 4 and 5. The gas that the learned potential was shown reacted in at least four fifths of its first relaxations, so no path was searched for.", "There is no value in cell 3. The learned potential found no endless path on which the gas that it was shown stays whole, so DFT had none to try."]}, "run_times": ["r²SCAN+rVV10 relaxation and vibrations of the free gas, in VASP (2 atoms): 328 s on 16 vCPUs (AMD EPYC).", "single points in r²SCAN+rVV10, then rev-vdW-DF2, then r²SCAN, then PBE0-D3(BJ), in VASP, 11 runs (2 to 134 atoms): 321 to 1,603 s each on 16 vCPUs (AMD EPYC, Intel Xeon).", "r²SCAN+rVV10 relaxation of the film alone, in VASP, 6 runs (132 atoms): 229 to 448 s each on 16 vCPUs (AMD EPYC).", "the search for sites and paths with the learned potential PET-MAD-S 1.6, 5 runs (134 atoms): 637 to 1,048 s each on 16 vCPUs (AMD EPYC, Intel Xeon).", "r²SCAN+rVV10 relaxation of the gas at a site, in VASP, 9 runs (134 atoms): 263 to 891 s each on 16 vCPUs (AMD EPYC, Intel Xeon).", "single points in r²SCAN+rVV10, in VASP, 5 runs (132 atoms): 251 to 303 s each on 16 vCPUs (AMD EPYC, Intel Xeon).", "r²SCAN+rVV10 vibrations of the gas in the held film, in VASP, 5 runs (134 atoms): 661 to 1,054 s each on 16 vCPUs (AMD EPYC, Intel Xeon)."]}